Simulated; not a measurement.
{"formula": "YIn3Se6", "space_group": "P2_1/m", "property": "spin–orbit splittings at the band edges", "method": {"name": "r²SCAN with spin–orbit coupling", "program": "dft", "known_error": "In our tests on 11 semiconductors with no atom heavier than tellurium, r²SCAN's split-off energies were typically 5% under the measured ones (in Carrier and Wei, arXiv:cond-mat/0403409), while its gaps are usually too narrow, and its spin splittings have had only one test against measurement (Sakano et al., arXiv:1205.3005)."}, "notes": ["The bands, and so the gap, were made self-consistent with spin–orbit coupling, with no atom moved.", "The crystal has an inversion, which with time reversal keeps every level twofold, so no band's spins are split.", "Coordinates of k are in the reciprocal axes of the conventional cell."], "caution": "The crystal's structure or ground state is in some doubt; see the notes after the results.", "values": {"r²SCAN_gap_without_the_coupling_eV": 0.73, "r²SCAN_gap_with_the_coupling_eV": 0.72, "valence_top_at": "near k = (0.5, 0.19, 0)", "conduction_bottom_at": "Γ", "valence_spin_splitting_meV": 0, "valence_spin_splitting_coefficient_α_eV_Å": 0, "conduction_spin_splitting_meV": 0, "conduction_spin_splitting_coefficient_α_eV_Å": 0}, "structure": {"cell": {"a": 11.321, "b": 4.01, "c": 11.721, "beta": 112.03}, "sites": [["Y", "2e", 0.2029, 0.25, 0.0496], ["In", "2e", 0.3339, 0.25, 0.4393], ["In", "2e", 0.5966, 0.25, 0.1698], ["In", "2e", 0.9779, 0.25, 0.7046], ["Se", "2e", 0.1057, 0.25, 0.4561], ["Se", "2e", 0.237, 0.25, 0.7974], ["Se", "2e", 0.5608, 0.25, 0.3949], ["Se", "2e", 0.5906, 0.25, 0.93], ["Se", "2e", 0.759, 0.25, 0.7464], ["Se", "2e", 0.9654, 0.25, 0.1012]], "relaxed_in": "r²SCAN+rVV10", "starting_structure": "a calculated one from the Alexandria database"}, "ground_state": {"method": "r²SCAN+rVV10", "program": "dft", "energy_above_hull_meV_per_atom": 26, "magnetic_order": "none"}, "notes_on_the_results": {"notes": ["Without the coupling, neither edge is a threefold level that lies clear of the other bands, so no split-off energy is given.", "The remaining notes are on the crystal's structure and ground state.", "At its size, the gap in r²SCAN+rVV10 is typically 20 to 40% too narrow, by our tests, and can be under half the real one."]}, "run_times": {"this_property": ["r²SCAN single point (20 atoms, 24 k-points): 18 s on 4 vCPUs (AMD EPYC).", "r²SCAN single point (20 atoms, 84 k-points): 17 s on 16 vCPUs (AMD EPYC).", "r²SCAN single point with band energies, 3 runs (20 atoms, 48 k-points): from 12 s (bands at 20 k-points) to 28 s (bands at 99 k-points) on 16 vCPUs (AMD EPYC), summing to 54 s.", "r²SCAN+SOC single point with band energies (20 atoms, 40 k-points, with a search for the band edges over many further k-points): 39 s on 16 vCPUs (AMD EPYC).", "Together these used 31 vCPU-minutes."]}}